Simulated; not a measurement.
{"film": "amorphous In–Ga–Zn oxide (In:Ga:Zn = 1:1:2)", "defect": "one or two trapped holes", "method": "Plane-wave PAW DFT in our DFT code, at the one k-point (¼, ¼, ¼) and at the film's own fixed lattice. r²SCAN found the structures, with the middle of a smooth cutoff at 330 eV in the searches and then at 540 eV. HSE06, DD-PBE0 and HISS are single points at those structures, at 510 eV. DD-PBE0 has 1/ε∞ = 0.28 of exact exchange, by the film's calculated ε∞, and HISS is a double range-separated hybrid. An even number of electrons was relaxed without spin, and then tested for a lower magnetic state in r²SCAN, but not in the hybrids. \"HSE06, relaxed\" is no single point, but has each structure converged again in HSE06. At each charge DFT relaxed starting structures about the site. Where a first round of those gave a form of the wanted sort, with an even number of electrons, a learned potential proposed more. The lowest form of that sort was taken, which needn't be the lowest in the cell. Where hops were searched, it then settled, step by step, into any lower minimum that it reaches with its charge kept, either over less than 0.2 eV or, if that minimum is no hop away, by a way no higher than its lowest hop. The film wasn't annealed about it. No atom comes or goes, and charge 0 is the perfect film. At +2 two O are bonded, as a peroxide. The first starts lay within about 3.5 Å of the chosen O, and were followed wherever they relaxed to. At +1 one hole is trapped, within 4.2 Å of the chosen O, and may lie on other atoms. A single hole counts as trapped if two atoms have at least 0.45 of its spin in r²SCAN, by Hirshfeld's moments. r²SCAN tends to spread a hole, and to distort the film too little about it. It may find none where a hybrid would, and the hybrids' single points may bind one too weakly. That, or a missed form, would make the correlation energy U too low. So a hole was also relaxed in HSE06 directly, with the metals pushed back from one O near the defect, and the spin set there. It began from r²SCAN's lowest minimum, or from the form with no hole, and r²SCAN's starts may include its result. In \"HSE06, relaxed\", levels and comparisons between sites take the lower of the two forms, unless that hole went over 4.2 Å away. Where it's over 0.1 eV the lower, those comparisons leave out the other methods' values that involve this charge, as a film's means always do. They leave out those values in every method where HSE06's hole didn't stay at the defect, and r²SCAN's lies over 0.2 eV above one that spread or went elsewhere. A formation energy has the Fermi level at the same method's conduction edge and has Kumagai and Oba's correction for a charge's images. A level (q/q′) is the Fermi level at which those charges' lowest forms tie. Unless they say otherwise, levels are counted from the same method's conduction edge in the perfect cell, with its atoms at rest, so a positive one is in the band. The valence edge is that cell's highest filled level, and a level under it means that the holes would rather be in the band. Two charges' forms may lie at different places, and what is calculated from both then includes the energy of that move. A site that has no such form, as one that traps nothing, has no value. Two sites that lead to one form count once. Each quantity is over the sites that have it in all the methods shown, if there are at least four, and a method that lacks over a fifth of its sites isn't shown. Any groups are by the metals about the defect's anion, or for a level or a filling about the O that was taken out.", "film's_making": "The film is modelled by 8 cubic, periodic and stoichiometric cells of 162 atoms, with no surface and no hydrogen of their own. A learned potential cooled each from a melt, at 30 K/ps from 1,900 to 700 K, at no pressure. Most compositions were cooled more slowly, but those like this one then tend to crystallise. r²SCAN relaxed the cells to zero pressure, though a cube keeps a shear stress of about 1 GPa, and aged them: it put a vacancy (neutral, and +2) or a proton at each O, or a hydride beside each metal atom, relaxed, undid that and relaxed again, and kept any form that was over 0.04 eV lower with no O–O or metal–metal bond. A wider search can still find lower ones. A sputtered or ALD film isn't made so, and its structure may differ.", "known_errors": {"levels": "At 30 sites of ten such defects in three compositions, r²SCAN's search was repeated with up to twice the starts and other random shakes. Of their 55 forms, 51 kept their energy within 0.05 eV. The other four differed by 0.3 to 0.5 eV (20 to 35% of r²SCAN's mean gap), two each way, so a search can miss a lower form. In cells four times as large, relaxed again in r²SCAN at the lower cutoff and with no new search, 55 formation energies moved by 0.13 eV, and 39 levels by 0.12 (root mean squares; both about 9% of that gap). Those of charged added O, of two holes and of two trapped electrons moved by up to 0.5. One lone hole spread further there. At the same structures, 16 r²SCAN levels differed in VASP by 0.04 eV, and 47 formation energies by 0.08 (root mean squares; 3 and 6% of that gap). From each method's conduction edge, 27 two-electron levels of added O, and of N, F or Cl in an O's place, lay on average 0.60 eV higher in r²SCAN than in the RPA with G₀W₀'s edge, and 0.42 higher in HSE06 (20 and 14% of G₀W₀'s gap). DD-PBE0's and HISS's differed from the RPA's by 2 and 4% of it (root mean squares)."}, "lab_check": {"levels": "No energy or level of this defect in an amorphous film was compared with a measurement, so those and their trends with composition are unchecked. We found no sound measured energy of a peroxide of In, Ga or Zn. In crystals, the enthalpies of making Li₂O₂, SrO₂ and BaO₂ from their metals' oxides and O₂ were compared with measured ones, at 298 K and with r²SCAN's harmonic modes. HSE06's were too high by 0.29 eV for each added O (a root mean square; 49% of their size), which misses our bar of 0.2 eV, DD-PBE0's by 49%, HISS's by 41% and r²SCAN's by 27%. HSE06's changes between metals were off by 17% of the measured changes, within our bar of 50%. In crystalline β-Ga₂O₃ a spin resonance is put down to a hole that traps itself on one O, though that is disputed. r²SCAN's search found none there, which is a miss. HSE06's direct relaxation was added after that, and so doesn't count, but traps one, with its level 0.14 eV (3% of the gap) over the valence edge. HSE06's gap of amorphous InGaZnO₄ is 21% under measured ones, and DD-PBE0's and HISS's are 8 to 9% over."}, "density_g/cm³": 5.67, "sites": "8 in 8 cells, each an O that was chosen for having the largest share of its cell's highest filled level in r²SCAN", "of_which_are_in_a_lower_form_of_their_cell,_to_which_the_defect_led,_and_needn't_be_typical": 1, "mean_gap_eV": {"r²SCAN": 1.36, "HSE06": 2.49, "DD-PBE0": 3.48, "HISS": 3.4, "HSE06, relaxed": 2.54}, "sites_with_a_form_from_r²SCAN's_search,_by_charge": {"+2": 8, "+1": 6}, "the level (+2/0) from the conduction edge, in eV": {"sites": 8, "mean": {"r²SCAN": -1.59, "HSE06": -1.81, "DD-PBE0": -2.24, "HISS": -2.28, "HSE06, relaxed": -1.83}, "standard_deviation": {"r²SCAN": 0.1, "HSE06": 0.11, "DD-PBE0": 0.11, "HISS": 0.12, "HSE06, relaxed": 0.1}, "least": {"r²SCAN": -1.78, "HSE06": -2.02, "DD-PBE0": -2.45, "HISS": -2.48, "HSE06, relaxed": -2.03}, "most": {"r²SCAN": -1.43, "HSE06": -1.67, "DD-PBE0": -2.09, "HISS": -2.08, "HSE06, relaxed": -1.7}}, "the level (+2/+1) from the conduction edge, in eV": {"sites": 8, "mean": {"HSE06, relaxed": -1.68}, "standard_deviation": {"HSE06, relaxed": 0.21}, "least": {"HSE06, relaxed": -2.01}, "most": {"HSE06, relaxed": -1.36}}, "the level (+1/0) from the conduction edge, in eV": {"sites": 8, "mean": {"HSE06, relaxed": -1.98}, "standard_deviation": {"HSE06, relaxed": 0.15}, "least": {"HSE06, relaxed": -2.25}, "most": {"HSE06, relaxed": -1.8}}, "the level (+2/0) over the valence edge, in eV": {"sites": 8, "mean": {"r²SCAN": -0.23, "HSE06": 0.69, "DD-PBE0": 1.24, "HISS": 1.12, "HSE06, relaxed": 0.71}, "standard_deviation": {"r²SCAN": 0.13, "HSE06": 0.13, "DD-PBE0": 0.14, "HISS": 0.15, "HSE06, relaxed": 0.13}, "least": {"r²SCAN": -0.41, "HSE06": 0.49, "DD-PBE0": 1.05, "HISS": 0.95, "HSE06, relaxed": 0.52}, "most": {"r²SCAN": 0.02, "HSE06": 0.93, "DD-PBE0": 1.5, "HISS": 1.43, "HSE06, relaxed": 0.95}}, "the level (+2/+1) over the valence edge, in eV": {"sites": 8, "mean": {"HSE06, relaxed": 0.87}, "standard_deviation": {"HSE06, relaxed": 0.24}, "least": {"HSE06, relaxed": 0.55}, "most": {"HSE06, relaxed": 1.23}}, "the level (+1/0) over the valence edge, in eV": {"sites": 8, "mean": {"HSE06, relaxed": 0.56}, "standard_deviation": {"HSE06, relaxed": 0.15}, "least": {"HSE06, relaxed": 0.3}, "most": {"HSE06, relaxed": 0.76}}, "the correlation energy U, which is the second electron's level less the first's, in eV": {"sites": 8, "mean": {"HSE06, relaxed": -0.3}, "standard_deviation": {"HSE06, relaxed": 0.3}, "least": {"HSE06, relaxed": -0.77}, "most": {"HSE06, relaxed": 0.21}}, "the formation energy at charge +2, in eV": {"sites": 8, "mean": {"r²SCAN": 3.18, "HSE06": 3.61, "DD-PBE0": 4.48, "HISS": 4.57, "HSE06, relaxed": 3.66}, "standard_deviation": {"r²SCAN": 0.21, "HSE06": 0.21, "DD-PBE0": 0.22, "HISS": 0.24, "HSE06, relaxed": 0.2}, "least": {"r²SCAN": 2.86, "HSE06": 3.33, "DD-PBE0": 4.18, "HISS": 4.17, "HSE06, relaxed": 3.41}, "most": {"r²SCAN": 3.56, "HSE06": 4.04, "DD-PBE0": 4.9, "HISS": 4.96, "HSE06, relaxed": 4.06}}, "the formation energy at charge +1, in eV": {"sites": 8, "mean": {"HSE06, relaxed": 1.98}, "standard_deviation": {"HSE06, relaxed": 0.15}, "least": {"HSE06, relaxed": 1.8}, "most": {"HSE06, relaxed": 2.25}}}